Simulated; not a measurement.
{"formula": "SrHgNpBr6", "space_group": "P312", "property": "orbital make-up of the electronic states", "method": {"name": "r²SCAN+rVV10, with Löwdin's projections of the states", "program": "our DFT code", "known_error": "In our tests on 61 crystals, our DFT code and VASP agreed within 0.05 eV on a centre and 1 point on a share nine times in ten, but another choice of orbitals often changes a share by 10 to 60% of itself, and typically moves a centre by 0.1 eV, or by 0.3 for an early metal's d and 0.7 for a metal's p."}, "notes": ["Our DFT code projects the states on free atoms' orbitals, made orthogonal by Löwdin's method, and our own script averages over energy, so counts and shares are approximate.", "A shell's centre is the mean energy of the middle 80% of its filled states, over all its element's atoms, and its marks are the means around their 10% and 90% points. Its count includes its share of the bonds, so a formally empty shell has one too.", "In reality the 5f states of Np are much changed by spin–orbit coupling and by correlation, which are left out, so their figures are only a rough guide.", "The shares of the highest filled and the lowest empty state are means over any states that are degenerate with them. Those within 0.3 eV can differ, since a flatter band nearby can outweigh that state.", "The empty d shell of Sr is projected on for the shares, and not for the counts.", "The d shells of Sr and Np are wide enough to take in part of the neighbours' states, so their weight in the filled states can be too high.", "These states are calculated without spin–orbit coupling, which would split Br 4p and Hg 5d.", "The remaining notes are on the crystal's structure and ground state.", "A partly filled 5f shell has several states in r²SCAN, and a calculation can end in one that is up to 0.1 eV per atom above the lowest, with another gap and another ranking of the magnetic orders.", "The ground state's moments on neptunium are the spins alone, without the orbital moments that spin–orbit coupling brings. The real moments on neptunium, and their order, may be quite different, or they may vanish.", "r²SCAN puts the filled 5f levels of neptunium too high and the empty ones too low, so the real gap may be much wider than r²SCAN's, as it was by 1.5 to 2 eV in our tests of three dioxides.", "r²SCAN+rVV10 can choose the wrong magnetic order, or give one to a crystal that really has none."], "caution": "Some of these results are doubtful; see the notes after them.", "structure": {"cell": {"a": 7.676, "c": 6.952}, "sites": [["Sr", "1a", 0, 0, 0], ["Hg", "1d", "1/3", "2/3", 0.5], ["Np", "1e", "2/3", "1/3", 0], ["Br", "6l", 0.3597, 0.055, 0.7658]], "relaxed_in": "r²SCAN+rVV10", "starting_structure": "a calculated one from the Alexandria database"}, "values": {"filled_shells": {"Hg 5d": {"electrons_per_atom": 10.0, "centre_eV": -4.53, "lower_mark_eV": -4.7, "upper_mark_eV": -4.2}, "Np 6d": {"electrons_per_atom": 2.1, "centre_eV": null, "lower_mark_eV": null, "upper_mark_eV": -2.9}, "Np 5f": {"electrons_per_atom": 3.9, "centre_eV": -1.74, "lower_mark_eV": -2.8, "upper_mark_eV": -1.1}, "Br 4p": {"electrons_per_atom": 5.4, "centre_eV": -2.95, "lower_mark_eV": -3.9, "upper_mark_eV": -2.1}}, "shares_within_0.3_eV_of_the_valence_band_top_percent": {"Br 4p": 18, "Np 5f": 10, "Np 6d": 2, "Sr 4d": 1, "the rest": 70}, "shares_within_0.3_eV_of_the_conduction_band_bottom_percent": {"Np 5f": 81, "Br 4p": 15, "Sr 4d": 1, "the rest": 4}, "shares_of_the_highest_filled_state_percent": {"Br 4p": 27, "Np 5f": 6, "the rest": 66}, "shares_of_the_lowest_empty_state_percent": {"Np 5f": 86, "Br 4p": 10, "Sr 4d": 2, "the rest": 2}, "other_spins_edge_below_the_valence_band_top_eV": 0.1, "other_spins_edge_above_the_conduction_band_bottom_eV": 0.71, "top_and_bottom_have_opposite_spins": true}, "ground_state": {"method": "r²SCAN+rVV10", "program": "our DFT code", "energy_above_hull_meV_per_atom": 167, "magnetic_order": "ferromagnetic", "kind_of_order_is_decided_in_this_method": false}, "notes_on_the_results": {"notes": ["Part of Np 6d lies far down, among the s bands, which pull its lower mark down to −15.1 eV, and can pull its centre too, which comes out at −5.12 eV, so neither is given as a value.", "Energies are from the valence-band top, and states are counted down to −12 eV, or −17 for Hg 5d, Np 6d and Br 4p. A shell may have gaps between its marks, so its centre is a mean and needn't be a level. Weight in a distant band can pull a mark far out, and the centre too.", "The rest of the states lies in shells that aren't named, such as most elements' outer s, or in no orbital, as between the atoms. At the valence-band top it is so large that the named shells are a poor description. Most metals' empty p shells aren't projected on, so their neighbours' counts and shares take in part of that weight.", "The remaining notes are on the crystal's structure and ground state.", "The crystal's relaxation moved far from the starting structure.", "The crystal's strongest bonds, judged by their lengths, formed layers before its relaxation, and now form a three-dimensional network.", "The magnetic order is undecided, since the lowest states are too close to rank with confidence.", "The gap depends on the order: in r²SCAN+rVV10 and on the same k-points, another state, with opposed spins and no net moment, has a gap that is 0.07 eV wider."]}, "run_times": {"this_property": ["Our DFT code, r²SCAN+rVV10 single point with density of states, 2 runs (9 atoms, 5×5×5 k-mesh, 648-point k-mesh for the density of states, spin-polarised): 55 s to 1.8 min each on 16 vCPUs.", "Of these, the runs added for the analysis of the shells (methods run: r²SCAN+rVV10) used 15 vCPU-minutes.", "Of these, the runs added for the analysis of the band edges (methods run: r²SCAN+rVV10) used 29 vCPU-minutes.", "A calculation may also rest on runs that weren't added for it."]}}